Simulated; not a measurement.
{"material": "amorphous Al₀.₇B₀.₃O₁.₂₉N₀.₁₄ on GaN", "family": "amorphous insulators on GaN and silicon carbide", "design": {"channel": "GaN", "host": "Al", "guest": "B", "share": 0.3, "nitrogen": 0.1}, "what": "one cell of amorphous Al₀.₇B₀.₃O₁.₂₉N₀.₁₄", "formula": "Al37B16N7O69", "method": "Quenched from the melt with the learned potential PET-MAD, which also gave the vibrations, and relaxed with its cell in r²SCAN (our DFT code). The gap with vibrations is from one snapshot, so its difference from the gap at rest is noisy. A gap is at Γ. It passes over one filled level for every 20 anions, and up to as many empty ones that are spread over fewer than ten atoms. The optical permittivity is from r²SCAN in VASP.", "check_against_measurements": {"summary": "Barriers for holes were compared with 18 photoemission values from three groups, mostly of simple oxides on GaN. A change of insulator within one group's values was 0.63 eV off, against 1.03 eV for predicting no change, but among the metal oxides alone it was hardly better than predicting no change. Barriers for electrons failed the same check (1.6 eV off, no better than no change), and oxynitrides, the interface's own dipole and the other properties are unchecked.", "properties": {"barrier for holes": {"bar": "missed, with an error in a change of 0.63 eV, where 0.5 was allowed and predicting no change gives 1.03", "least_change_taken_as_resolved": "0.65 eV"}}, "failed": {"barrier for electrons": "an error in a change of 1.63 eV, against a bar of 0.50 and 1.60 for predicting no change"}}, "known_limit": "Against 12 measured cases on GaN and SiC, ten of this method's conduction edges were within about 0.8 eV, as often high as low. MgO's was about 3 eV too low, and that of an oxide of Al and Ti 1.5 eV too high. So a change in the barrier for electrons between insulators was no better than predicting none.", "caveats": ["By our own rule, a cell is partly crystallised if its cations' strongest Bragg peak is over half a perfect crystal's. Glassy ones have 0.15 to 0.4 of it, and some lie between.", "The hybrid's gaps of these glasses can miss those of real films by about 2 eV either way. Silica's is 9.9 eV against a measured 8.9 (Afanas'ev and Stesmans, 2000), and MgO's barriers on GaN are 2.3 eV for holes and 0.1 for electrons, against a measured 1.2 and 2.8 (Supardan and colleagues, 2019)."], "quench_ps": 13.8, "partly_crystallised": false, "density_g_cm3": 2.427, "optical_permittivity_zz": 2.472, "gap_ev": {"r2scan": 4.494, "hse06": 5.527, "dielectric_dependent_pbe0": 7.742, "dielectric_dependent_pbe0_with_vibrations": 7.413}, "cations": {"Al": {"anions_around": 4.297, "median_bond_angstrom": 1.805}, "B": {"anions_around": 3.0, "median_bond_angstrom": 1.39}}, "largest_force_left_ev_angstrom": 0.031, "structure_from_learned_potential": {"lattice_angstrom": [[11.782, 0.0, 0.0], [0.0, 11.782, 0.0], [0.0, 0.0, 11.782]], "sites_fractional": [["O", 0.104, 0.0778, 0.0364], ["B", 0.721, 0.3764, 0.2522], ["O", 0.7828, 0.6535, 0.2373], ["Al", 0.0801, 0.0895, 0.1784], ["O", 0.3151, 0.9485, 0.3164], ["O", 0.017, 0.2178, 0.5707], ["O", 0.5545, 0.766, 0.7964], ["O", 0.7101, 0.0657, 0.2788], ["Al", 0.7699, 0.1554, 0.3765], ["Al", 0.3046, 0.3315, 0.4485], ["O", 0.1505, 0.5432, 0.7563], ["O", 0.1478, 0.7365, 0.134], ["N", 0.7083, 0.0705, 0.0297], ["O", 0.8257, 0.4998, 0.9831], ["B", 0.9193, 0.9775, 0.7171], ["O", 0.526, 0.7215, 0.2046], ["Al", 0.5647, 0.6635, 0.9364], ["O", 0.9487, 0.4523, 0.2298], ["Al", 0.5574, 0.8985, 0.7281], ["Al", 0.2029, 0.2913, 0.2119], ["Al", 0.3401, 0.0949, 0.3069], ["Al", 0.0153, 0.4965, 0.3582], ["B", 0.509, 0.4089, 0.3388], ["Al", 0.8646, 0.5306, 0.1305], ["Al", 0.2131, 0.8582, 0.2241], ["Al", 0.0873, 0.7225, 0.4152], ["O", 0.2848, 0.1755, 0.4251], ["Al", 0.1484, 0.4237, 0.6736], ["B", 0.1497, 0.6336, 0.8275], ["Al", 0.7856, 0.025, 0.1541], ["O", 0.4172, 0.9565, 0.7128], ["O", 0.6079, 0.3372, 0.9436], ["O", 0.441, 0.7356, 0.0009], ["O", 0.6123, 0.0043, 0.8244], ["Al", 0.7168, 0.3523, 0.4525], ["O", 0.9669, 0.7807, 0.3332], ["O", 0.1189, 0.2956, 0.7556], ["O", 0.9263, 0.0444, 0.1939], ["O", 0.3483, 0.3096, 0.9248], ["Al", 0.2833, 0.7066, 0.0562], ["B", 0.0923, 0.0414, 0.9329], ["N", 0.4411, 0.6006, 0.8203], ["O", 0.8918, 0.1149, 0.4431], ["O", 0.0991, 0.9489, 0.2312], ["Al", 0.8463, 0.692, 0.3727], ["Al", 0.5148, 0.1969, 0.4561], ["Al", 0.6262, 0.7854, 0.4692], ["Al", 0.8842, 0.5157, 0.5822], ["O", 0.6349, 0.4093, 0.3351], ["B", 0.9953, 0.1245, 0.4871], ["O", 0.9223, 0.8567, 0.7307], ["O", 0.4741, 0.1624, 0.7989], ["O", 0.6248, 0.8587, 0.3353], ["O", 0.2468, 0.147, 0.2063], ["O", 0.9905, 0.6093, 0.0977], ["O", 0.2405, 0.3914, 0.3205], ["O", 0.673, 0.576, 0.8681], ["O", 0.0691, 0.7186, 0.8112], ["O", 0.3971, 0.8017, 0.4421], ["B", 0.5332, 0.0835, 0.8618], ["Al", 0.6744, 0.7635, 0.2041], ["O", 0.5383, 0.6646, 0.4568], ["Al", 0.9483, 0.3105, 0.2801], ["Al", 0.222, 0.0712, 0.5126], ["B", 0.2601, 0.329, 0.9959], ["O", 0.6655, 0.2105, 0.4708], ["O", 0.0084, 0.0275, 0.6673], ["O", 0.0967, 0.1359, 0.8502], ["O", 0.8553, 0.9195, 0.9485], ["Al", 0.7628, 0.0187, 0.8925], ["O", 0.284, 0.9344, 0.5175], ["O", 0.968, 0.8064, 0.093], ["O", 0.3231, 0.602, 0.1609], ["O", 0.773, 0.4257, 0.5595], ["O", 0.4565, 0.1344, 0.5704], ["O", 0.2391, 0.3785, 0.5704], ["O", 0.2345, 0.1153, 0.6569], ["O", 0.086, 0.0637, 0.4579], ["Al", 0.9723, 0.8347, 0.8797], ["O", 0.0571, 0.239, 0.2084], ["N", 0.7954, 0.2962, 0.3093], ["O", 0.7651, 0.7449, 0.4797], ["Al", 0.9834, 0.724, 0.6816], ["Al", 0.9571, 0.8911, 0.223], ["O", 0.8314, 0.0384, 0.7628], ["O", 0.2688, 0.3633, 0.103], ["Al", 0.5798, 0.9903, 0.2814], ["O", 0.3193, 0.843, 0.1232], ["O", 0.1501, 0.3061, 0.9572], ["N", 0.2397, 0.6439, 0.9136], ["N", 0.5428, 0.9672, 0.1325], ["B", 0.4289, 0.6814, 0.4319], ["Al", 0.4676, 0.8323, 0.1119], ["Al", 0.671, 0.463, 0.9886], ["O", 0.0784, 0.938, 0.8904], ["B", 0.0363, 0.7101, 0.1087], ["O", 0.4889, 0.0978, 0.3384], ["Al", 0.4864, 0.2673, 0.9219], ["Al", 0.4754, 0.5845, 0.1617], ["Al", 0.8177, 0.8003, 0.0327], ["O", 0.5671, 0.8743, 0.5808], ["O", 0.0533, 0.7181, 0.5565], ["O", 0.515, 0.1059, 0.9743], ["B", 0.3394, 0.6138, 0.8645], ["Al", 0.385, 0.101, 0.6874], ["O", 0.7934, 0.8728, 0.1778], ["O", 0.3482, 0.6079, 0.404], ["Al", 0.4052, 0.8625, 0.5859], ["N", 0.4589, 0.3367, 0.4192], ["N", 0.0134, 0.352, 0.413], ["O", 0.4604, 0.4752, 0.2611], ["B", 0.4617, 0.7, 0.7516], ["O", 0.6752, 0.7523, 0.042], ["Al", 0.0892, 0.1483, 0.6948], ["B", 0.124, 0.2516, 0.8628], ["O", 0.398, 0.7369, 0.6652], ["O", 0.9152, 0.5739, 0.4409], ["B", 0.2975, 0.87, 0.4104], ["Al", 0.8195, 0.5947, 0.8588], ["O", 0.5573, 0.5476, 0.0448], ["O", 0.1285, 0.5905, 0.3443], ["Al", 0.2731, 0.5427, 0.2957], ["B", 0.5932, 0.044, 0.0536], ["B", 0.0126, 0.3309, 0.5261], ["O", 0.8853, 0.6034, 0.7085], ["O", 0.7336, 0.4295, 0.1527], ["O", 0.008, 0.4205, 0.6071], ["O", 0.8755, 0.7187, 0.9153], ["O", 0.2054, 0.8009, 0.3686]]}, "structure_after_r2scan": {"lattice_angstrom": [[11.713, -0.095, 0.101], [-0.095, 11.627, -0.02], [0.101, -0.02, 11.925]], "sites_fractional": [["O", 0.125, 0.0901, 0.0321], ["B", 0.7342, 0.3763, 0.2439], ["O", 0.7623, 0.6616, 0.2647], ["Al", 0.0681, 0.0814, 0.1641], ["O", 0.3147, 0.9528, 0.3178], ["O", 0.0254, 0.2209, 0.562], ["O", 0.5527, 0.7649, 0.7989], ["O", 0.7141, 0.0657, 0.2786], ["Al", 0.7751, 0.1576, 0.3734], ["Al", 0.3147, 0.3361, 0.4494], ["O", 0.1529, 0.5516, 0.7513], ["O", 0.144, 0.7317, 0.1331], ["N", 0.7008, 0.0715, 0.0313], ["O", 0.8343, 0.4749, 0.9567], ["B", 0.9066, 0.9791, 0.7194], ["O", 0.5206, 0.7227, 0.2089], ["Al", 0.5662, 0.6635, 0.9405], ["O", 0.9684, 0.4345, 0.2125], ["Al", 0.5512, 0.8991, 0.7309], ["Al", 0.2215, 0.2891, 0.2164], ["Al", 0.3559, 0.1002, 0.3109], ["Al", 0.0115, 0.4974, 0.3442], ["B", 0.5178, 0.4077, 0.3331], ["Al", 0.8931, 0.4873, 0.0943], ["Al", 0.2128, 0.8605, 0.2265], ["Al", 0.0815, 0.7228, 0.4135], ["O", 0.2893, 0.1768, 0.427], ["Al", 0.151, 0.4322, 0.6672], ["B", 0.1503, 0.6392, 0.8266], ["Al", 0.7785, 0.0219, 0.1499], ["O", 0.4113, 0.9554, 0.711], ["O", 0.5968, 0.3311, 0.9466], ["O", 0.4411, 0.7333, 0.0054], ["O", 0.5969, 0.0019, 0.836], ["Al", 0.7195, 0.3577, 0.445], ["O", 0.9623, 0.7849, 0.3358], ["O", 0.1151, 0.3031, 0.7487], ["O", 0.9224, 0.0407, 0.1762], ["O", 0.3334, 0.3113, 0.9422], ["Al", 0.2823, 0.7043, 0.0578], ["B", 0.0954, 0.0519, 0.9318], ["N", 0.4392, 0.5952, 0.8231], ["O", 0.9041, 0.1225, 0.4268], ["O", 0.0952, 0.9473, 0.2231], ["Al", 0.8387, 0.6975, 0.3827], ["Al", 0.5229, 0.2, 0.4675], ["Al", 0.6291, 0.7845, 0.4785], ["Al", 0.8882, 0.52, 0.5752], ["O", 0.6458, 0.4108, 0.3237], ["B", 0.0027, 0.1259, 0.4815], ["O", 0.9218, 0.8577, 0.7317], ["O", 0.4542, 0.1556, 0.8167], ["O", 0.628, 0.8576, 0.3455], ["O", 0.3075, 0.1716, 0.1988], ["O", 0.995, 0.5972, 0.0773], ["O", 0.2494, 0.3919, 0.3242], ["O", 0.6748, 0.5742, 0.871], ["O", 0.0705, 0.7255, 0.81], ["O", 0.3964, 0.8006, 0.4419], ["B", 0.5182, 0.0795, 0.8763], ["Al", 0.6693, 0.7638, 0.2156], ["O", 0.5377, 0.6639, 0.461], ["Al", 0.9623, 0.2969, 0.2814], ["Al", 0.225, 0.0716, 0.5137], ["B", 0.2377, 0.3419, 0.0004], ["O", 0.6749, 0.2127, 0.4712], ["O", 0.9922, 0.0406, 0.6732], ["O", 0.093, 0.1451, 0.8492], ["O", 0.8482, 0.9164, 0.9499], ["Al", 0.7505, 0.0135, 0.8971], ["O", 0.2856, 0.9337, 0.5184], ["O", 0.961, 0.794, 0.095], ["O", 0.3234, 0.6002, 0.1616], ["O", 0.7732, 0.4324, 0.5521], ["O", 0.4597, 0.1542, 0.587], ["O", 0.2451, 0.3838, 0.5686], ["O", 0.2317, 0.1144, 0.6574], ["O", 0.0885, 0.0545, 0.4641], ["Al", 0.9679, 0.8369, 0.8781], ["O", 0.0781, 0.2195, 0.2234], ["N", 0.8047, 0.2962, 0.3021], ["O", 0.7684, 0.7475, 0.4994], ["Al", 0.9863, 0.7269, 0.6812], ["Al", 0.9503, 0.8847, 0.2195], ["O", 0.8106, 0.0277, 0.7635], ["O", 0.2335, 0.3814, 0.1048], ["Al", 0.5833, 0.9882, 0.2921], ["O", 0.317, 0.8435, 0.1241], ["O", 0.1321, 0.3281, 0.9473], ["N", 0.2368, 0.6452, 0.9147], ["N", 0.5428, 0.9675, 0.1452], ["B", 0.4298, 0.6799, 0.4308], ["Al", 0.4662, 0.8317, 0.1164], ["Al", 0.6689, 0.4578, 0.9815], ["O", 0.0706, 0.9464, 0.8967], ["B", 0.0352, 0.7012, 0.1021], ["O", 0.498, 0.0913, 0.3602], ["Al", 0.4695, 0.2638, 0.9363], ["Al", 0.4762, 0.5827, 0.1611], ["Al", 0.8132, 0.7925, 0.0324], ["O", 0.5651, 0.8752, 0.5851], ["O", 0.0544, 0.7193, 0.5554], ["O", 0.5033, 0.1037, 0.9883], ["B", 0.3367, 0.61, 0.8666], ["Al", 0.3811, 0.1023, 0.6932], ["O", 0.7892, 0.8705, 0.1761], ["O", 0.3502, 0.604, 0.4001], ["Al", 0.4027, 0.8576, 0.5874], ["N", 0.4715, 0.3389, 0.4195], ["N", 0.0148, 0.3573, 0.4086], ["O", 0.4679, 0.4691, 0.2546], ["B", 0.4608, 0.6953, 0.7543], ["O", 0.67, 0.7488, 0.0435], ["Al", 0.087, 0.1538, 0.6922], ["B", 0.1165, 0.2646, 0.8566], ["O", 0.3978, 0.7314, 0.6685], ["O", 0.9177, 0.5772, 0.4333], ["B", 0.2978, 0.8711, 0.4106], ["Al", 0.8224, 0.5885, 0.8501], ["O", 0.5589, 0.5437, 0.0451], ["O", 0.1261, 0.5934, 0.3365], ["Al", 0.27, 0.5438, 0.2944], ["B", 0.5863, 0.0458, 0.0625], ["B", 0.0181, 0.3361, 0.5198], ["O", 0.8879, 0.6032, 0.7049], ["O", 0.7514, 0.425, 0.1414], ["O", 0.0117, 0.4265, 0.6002], ["O", 0.874, 0.7135, 0.9136], ["O", 0.2032, 0.8024, 0.3685]]}, "run_times": ["r²SCAN and HSE06 on the channel's crystal in our DFT code (4 atoms): 11 s on 16 vCPUs (Intel Xeon).", "melt, quench and vibrations of the glass with PET-MAD, 6 runs (129 atoms): 2,394 to 2,671 s each on 4 vCPUs (AMD EPYC).", "r²SCAN relaxation of the glass in our DFT code, 6 runs (129 atoms): 239 to 489 s each on 16 vCPUs (Intel Xeon).", "levels of the glass in our DFT code, once with HSE06 and twice with dielectric-dependent PBE0, 6 runs (129 atoms): 213 to 372 s each on 16 vCPUs (Intel Xeon).", "melt and quench of the insulator on the channel with PET-MAD, 10 runs (315 atoms): 773 to 2,703 s each on 16 vCPUs (AMD EPYC, Intel Xeon).", "r²SCAN relaxation of the stack in our DFT code, 10 runs (405 atoms): 386 to 675 s each on 16 vCPUs (AMD EPYC, Intel Xeon)."]}